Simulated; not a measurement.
{"material": "amorphous SiO₂/largely crystalline HfO₂ with an oxide layer of 75% Ca and 25% Sn", "family": "dipole layers between amorphous silica and largely crystalline hafnia", "design": {"dopant": "Sn", "codopant": "Ca", "share": 75}, "added_cations_1e14_per_cm2": {"Ca": 5.44, "Sn": 1.81}, "method": "Learned potentials made this structure. NEP89 quenched the two films, and PET-MAD relaxed them, and then, with every mass set to 25 u, melted the middle of the stack at 5000 K, held it at 3200 K for 4.5 ps, cooled it to 1400 K in 9 ps and then to 100 K, and relaxed it. r²SCAN at 500 eV (PAW, Γ point, dipole correction) then relaxed it for up to 12 steps, towards 0.12 eV/Å. Atoms tagged 0 stayed where the potentials put them, and those tagged 2 moved as one body. The undoped stacks' and crystalline oxides' values were calculated beforehand in the DFT code, with the same PAW files. A threshold shift is the vacuum step of a blank, which is the same stack with a layer of HfO₂, less this stack's.", "check_against_measurements": "This method missed its check: for six elements, differences between mean shifts were 0.32 V off, where 0.25 was allowed and predicting no change gives 0.44. That supports a large change's direction, and not its size. The other quantities are unchecked. No measured shift was compared for Ca. No measured shift was compared for Sn.", "limits": "There is no silicon channel, gate metal or fixed charge, and the layer was put at the interface by hand. The potentials have no explicit long-range electrostatics. PET-MAD's energies favour large dipoles more than r²SCAN's do, so it probably exaggerates differences between layers. The slab's free faces can set its gap. The melt's height is fixed by an assumed volume for each oxide, which the added thickness mostly repeats.", "note": "This is one small glass. Its step scatters from glass to glass by 0.6 to 1.2 V, depending on the layer, so only the mean of many is a prediction. A state's shares are as the DFT code divides it among the atoms, and another division would give other shares.", "zero_of_the_shifts": "The blank only adds HfO₂ to HfO₂, which should shift nothing, yet its vacuum step lies 0.26 ± 0.05 V from that of the stack with no layer, for an unknown cause. So the zero of these shifts is unsure by about that much, and those from the blank were mostly more negative than the measured ones.", "threshold_shift_of_all_cells_V": {"mean": -0.666, "standard_error": 0.08, "cells": 123, "mean_from_the_stack_with_no_layer": -0.394}, "r2SCAN": {"vacuum_step_hafnia_less_silica_eV": -1.24, "slab_gap_eV": 3.976, "highest_filled_state_shares": {"O": 0.94, "Si": 0.0, "Hf": 0.05, "Sn": 0.0, "Ca": 0.01}, "lowest_empty_state_shares": {"O": 0.55, "Si": 0.01, "Hf": 0.18, "Sn": 0.22, "Ca": 0.04}, "threshold_shift_V": -0.687, "largest_force_left_eV_per_angstrom": 0.379, "dopants": {"Ca": {"effective_coordination_number": 4.91, "oxygen_bond_angstrom": 2.339, "share_of_its_oxygens_on_Si": 0.41, "share_of_its_oxygens_on_Hf": 0.64}, "Sn": {"effective_coordination_number": 5.14, "oxygen_bond_angstrom": 2.036, "share_of_its_oxygens_on_Si": 0.27, "share_of_its_oxygens_on_Hf": 0.64}}, "Si_O_Si_bridges": 44, "oxygens_on_one_Si": 8, "O_O_bonds": 0}, "structure_from_the_learned_potentials": {"cell_angstrom": [10.5, 10.5, 28.0], "elements": "O O O O Si O O Si Si Si O O Si O O O O Si Si O O O O O Si Si O Si O O O O O Si Si Si O Si Si Si Si O O O O O O Si O O O O O O O O O O Si Si Si O O Si O O Si O O O Si O O O O O Hf O O Hf O O O O Hf O O O O O O O Hf O Hf O Hf O O Hf O O Hf Hf Hf Hf O Hf Hf O O Hf O O Hf O O O O O O Hf Hf O Hf O O O O O Hf Hf Hf O O Hf O Hf O O Hf O O O O O Sn Sn O O O Ca O Ca Ca Ca O Ca O Ca O O", "tags": "101101000001100010010001011001010111111110001101100101011110111010010001211112222122122111112211122211121112211212122121211121121212222212211222111111111111111111", "positions_angstrom": [[2.255, 6.36, 10.196], [8.428, 9.501, 7.164], [1.172, 2.565, 9.425], [0.745, 3.704, 11.938], [6.46, 1.243, 5.688], [2.413, 5.335, 14.723], [7.334, 5.438, 5.405], [0.918, 10.482, 6.202], [5.293, 10.36, 7.933], [8.407, 6.592, 5.863], [3.147, 2.494, 5.771], [8.788, 4.852, 12.414], [7.455, 8.11, 11.058], [2.041, 4.934, 5.741], [6.105, 4.55, 7.655], [6.341, 0.931, 7.28], [5.073, 10.295, 9.526], [0.314, 2.493, 8.015], [7.405, 8.448, 7.86], [1.652, 9.784, 10.101], [0.814, 1.424, 6.924], [8.409, 8.034, 5.033], [5.873, 8.886, 7.471], [4.642, 5.265, 9.825], [0.693, 5.272, 6.609], [4.83, 9.284, 10.763], [5.763, 1.963, 11.974], [3.574, 0.929, 5.816], [9.287, 2.164, 8.408], [5.229, 2.725, 9.411], [3.861, 0.274, 7.292], [3.693, 9.969, 11.745], [2.281, 0.068, 5.304], [0.487, 9.397, 9.01], [0.878, 5.823, 14.777], [10.324, 5.059, 11.947], [8.794, 6.111, 17.247], [0.854, 6.47, 9.424], [8.972, 1.231, 9.7], [7.245, 5.044, 11.874], [2.035, 10.174, 11.641], [7.872, 6.982, 7.355], [10.147, 10.115, 5.254], [5.003, 0.852, 5.018], [6.169, 9.014, 11.624], [0.112, 7.891, 9.393], [0.218, 3.897, 7.274], [6.339, 2.423, 10.601], [1.457, 9.454, 12.958], [9.927, 5.966, 5.838], [1.153, 6.205, 7.836], [4.307, 7.854, 10.239], [7.592, 0.254, 5.028], [0.552, 7.271, 15.517], [3.555, 4.084, 7.782], [7.408, 1.31, 9.999], [8.765, 8.465, 11.833], [7.067, 3.897, 10.76], [0.775, 2.354, 11.012], [6.264, 4.364, 6.023], [3.804, 6.37, 10.649], [9.711, 10.329, 9.347], [10.367, 5.594, 10.407], [4.898, 4.13, 8.695], [9.754, 1.798, 11.021], [6.743, 2.852, 5.573], [3.355, 4.049, 6.156], [1.782, 1.303, 11.738], [0.94, 9.397, 7.406], [4.732, 4.597, 5.468], [8.635, 9.6, 5.555], [7.496, 8.433, 9.46], [4.699, 9.616, 21.167], [8.528, 0.97, 19.162], [0.375, 6.041, 13.176], [3.249, 9.42, 17.375], [9.716, 4.251, 17.423], [7.468, 0.87, 22.926], [2.17, 9.614, 20.96], [0.928, 2.616, 22.549], [7.468, 7.872, 22.938], [4.639, 7.925, 15.494], [7.468, 4.365, 22.933], [5.025, 4.37, 22.975], [4.329, 0.893, 17.249], [5.024, 7.864, 22.978], [4.703, 2.618, 21.162], [8.409, 9.473, 17.459], [5.646, 2.521, 17.192], [6.035, 4.403, 18.974], [3.314, 4.336, 19.336], [0.815, 7.638, 18.605], [6.173, 2.617, 22.555], [9.946, 9.616, 21.17], [4.654, 4.423, 17.454], [8.666, 7.772, 19.276], [7.047, 2.622, 18.828], [5.026, 0.869, 22.978], [7.419, 6.125, 20.977], [6.172, 9.616, 22.558], [6.03, 6.215, 17.227], [3.284, 7.861, 19.355], [7.336, 9.994, 15.646], [0.923, 6.117, 22.551], [1.876, 2.611, 18.815], [1.88, 9.563, 18.807], [0.763, 0.802, 19.073], [3.585, 7.866, 21.446], [6.167, 6.117, 22.558], [0.827, 4.531, 18.657], [0.406, 2.468, 17.213], [8.832, 7.868, 21.46], [5.099, 4.556, 15.447], [7.418, 9.618, 20.973], [7.318, 6.154, 18.838], [4.702, 6.118, 21.158], [10.28, 4.37, 22.98], [8.831, 0.829, 15.753], [2.221, 7.87, 22.924], [3.3, 0.761, 15.538], [9.948, 6.12, 21.165], [2.14, 6.085, 18.931], [7.018, 9.71, 18.948], [3.245, 0.907, 19.077], [3.588, 4.368, 21.443], [6.062, 7.93, 19.04], [8.599, 4.401, 19.297], [2.175, 2.619, 20.96], [6.187, 0.793, 14.768], [2.221, 4.363, 22.918], [4.642, 7.833, 17.481], [3.59, 0.867, 21.444], [8.836, 4.369, 21.458], [10.281, 0.868, 22.978], [9.95, 2.62, 21.166], [0.926, 9.614, 22.55], [0.497, 9.655, 17.111], [8.838, 0.868, 21.455], [2.221, 0.864, 22.914], [8.063, 8.293, 14.968], [9.765, 7.92, 17.359], [2.172, 6.123, 20.965], [10.279, 7.865, 22.982], [7.423, 2.622, 20.972], [3.891, 6.128, 12.25], [3.399, 6.122, 17.393], [9.802, 0.783, 17.537], [4.134, 4.763, 13.665], [0.07, 4.633, 15.556], [6.311, 4.904, 13.226], [5.965, 0.896, 19.13], [9.963, 8.355, 13.523], [3.433, 2.987, 13.613], [6.874, 2.827, 15.182], [1.972, 2.772, 15.272], [4.455, 1.057, 13.369], [7.039, 6.525, 11.259], [6.428, 6.641, 14.981], [3.129, 2.877, 17.247], [2.596, 9.052, 15.168], [8.184, 3.02, 17.148], [5.845, 9.795, 17.138]]}, "structure_after_r2SCAN": {"cell_angstrom": [10.5, 10.5, 28.0], "elements": "O O O O Si O O Si Si Si O O Si O O O O Si Si O O O O O Si Si O Si O O O O O Si Si Si O Si Si Si Si O O O O O O Si O O O O O O O O O O Si Si Si O O Si O O Si O O O Si O O O O O Hf O O Hf O O O O Hf O O O O O O O Hf O Hf O Hf O O Hf O O Hf Hf Hf Hf O Hf Hf O O Hf O O Hf O O O O O O Hf Hf O Hf O O O O O Hf Hf Hf O O Hf O Hf O O Hf O O O O O Sn Sn O O O Ca O Ca Ca Ca O Ca O Ca O O", "tags": "101101000001100010010001011001010111111110001101100101011110111010010001211112222122122111112211122211121112211212122121211121121212222212211222111111111111111111", "positions_angstrom": [[2.259, 6.421, 10.168], [8.428, 9.501, 7.164], [1.224, 2.546, 9.382], [0.862, 3.668, 11.879], [6.46, 1.243, 5.688], [2.631, 5.416, 14.348], [7.334, 5.438, 5.405], [0.918, 10.482, 6.202], [5.293, 10.36, 7.933], [8.407, 6.592, 5.863], [3.147, 2.494, 5.771], [8.93, 4.765, 12.322], [7.592, 8.352, 11.016], [2.041, 4.934, 5.741], [6.105, 4.55, 7.655], [6.341, 0.931, 7.28], [5.151, 10.376, 9.531], [0.314, 2.493, 8.015], [7.405, 8.448, 7.86], [1.734, 9.807, 9.961], [0.814, 1.424, 6.924], [8.409, 8.034, 5.033], [5.873, 8.886, 7.471], [4.662, 5.327, 9.765], [0.693, 5.272, 6.609], [4.875, 9.263, 10.662], [6.325, 2.338, 12.125], [3.574, 0.929, 5.816], [9.287, 2.164, 8.408], [5.276, 2.806, 9.562], [3.861, 0.274, 7.292], [3.756, 9.96, 11.644], [2.281, 0.068, 5.304], [0.496, 9.388, 8.983], [1.104, 5.879, 14.378], [10.438, 5.005, 11.789], [9.1, 6.16, 16.7], [0.862, 6.481, 9.39], [9.017, 1.22, 9.7], [7.495, 5.173, 11.609], [2.108, 10.158, 11.495], [7.872, 6.982, 7.355], [10.147, 10.115, 5.254], [5.003, 0.852, 5.018], [6.151, 8.958, 11.597], [0.1, 7.896, 9.431], [0.218, 3.897, 7.274], [6.578, 2.618, 10.583], [1.523, 9.364, 12.731], [9.927, 5.966, 5.838], [1.153, 6.205, 7.836], [4.327, 7.927, 9.977], [7.592, 0.254, 5.028], [0.778, 7.298, 15.127], [3.555, 4.084, 7.782], [7.456, 1.353, 9.996], [8.784, 9.082, 11.708], [7.313, 4.091, 10.424], [0.855, 2.322, 10.96], [6.264, 4.364, 6.023], [3.827, 6.481, 10.507], [9.745, 10.336, 9.31], [10.399, 5.474, 10.236], [4.898, 4.13, 8.695], [9.831, 1.78, 11.006], [6.743, 2.852, 5.573], [3.355, 4.049, 6.156], [1.874, 1.276, 11.667], [0.94, 9.397, 7.406], [4.732, 4.597, 5.468], [8.635, 9.6, 5.555], [7.511, 8.59, 9.43], [5.129, 9.661, 20.571], [8.922, 1.01, 18.536], [0.551, 6.133, 12.807], [3.564, 9.482, 16.725], [10.006, 4.277, 16.89], [7.898, 0.914, 22.331], [2.6, 9.659, 20.365], [1.358, 2.661, 21.953], [7.898, 7.917, 22.343], [4.983, 7.971, 14.98], [7.898, 4.41, 22.337], [5.455, 4.415, 22.38], [4.624, 0.928, 16.381], [5.454, 7.909, 22.382], [5.133, 2.663, 20.566], [8.693, 9.5, 16.851], [5.928, 2.554, 16.747], [6.416, 4.451, 18.469], [3.688, 4.36, 18.733], [1.206, 7.718, 18.056], [6.603, 2.662, 21.96], [10.376, 9.66, 20.574], [4.975, 4.43, 16.978], [9.061, 7.834, 18.718], [7.382, 2.643, 18.276], [5.456, 0.914, 22.382], [7.849, 6.17, 20.382], [6.602, 9.661, 21.963], [6.314, 6.219, 16.71], [3.681, 7.928, 18.755], [7.519, 9.994, 15.146], [1.353, 6.162, 21.956], [2.254, 2.609, 18.206], [2.269, 9.67, 18.221], [1.124, 0.861, 18.474], [4.015, 7.911, 20.851], [6.597, 6.162, 21.963], [1.206, 4.564, 18.018], [0.69, 2.49, 16.615], [9.262, 7.913, 20.864], [5.358, 4.506, 14.966], [7.848, 9.663, 20.378], [7.648, 6.183, 18.272], [5.132, 6.163, 20.563], [10.71, 4.415, 22.384], [9.003, 0.828, 15.128], [2.651, 7.914, 22.329], [3.372, 0.808, 14.841], [10.378, 6.165, 20.57], [2.467, 6.129, 18.342], [7.367, 9.764, 18.41], [3.626, 0.944, 18.431], [4.018, 4.412, 20.848], [6.45, 7.939, 18.508], [8.991, 4.433, 18.728], [2.605, 2.664, 20.365], [6.066, 0.842, 14.654], [2.651, 4.408, 22.322], [4.98, 7.879, 16.983], [4.02, 0.912, 20.848], [9.266, 4.414, 20.863], [10.711, 0.913, 22.382], [10.38, 2.665, 20.57], [1.356, 9.659, 21.955], [0.782, 9.713, 16.54], [9.268, 0.913, 20.86], [2.651, 0.909, 22.319], [8.207, 8.303, 14.461], [10.1, 7.962, 16.891], [2.602, 6.168, 20.369], [10.709, 7.91, 22.387], [7.853, 2.667, 20.376], [4.026, 6.392, 12.092], [3.72, 6.168, 16.831], [10.101, 0.824, 16.885], [4.331, 4.87, 13.31], [0.268, 4.641, 14.998], [6.405, 5.095, 12.792], [6.4, 0.938, 18.726], [10.111, 8.344, 13.191], [3.553, 3.159, 12.966], [7.132, 2.833, 14.544], [2.097, 2.829, 14.669], [4.592, 1.243, 12.929], [7.587, 6.715, 11.165], [6.7, 6.641, 14.52], [3.42, 2.886, 16.581], [2.881, 8.974, 14.614], [8.481, 3.057, 16.55], [6.128, 9.801, 16.698]]}, "run_times": ["melt and quench of 2 cells with the learned potential PET-MAD, 64 runs (162 atoms): 1,901 to 6,134 s each on 4 vCPUs (AMD EPYC, Intel Xeon).", "r²SCAN relaxation, 128 runs (162 atoms): 123 to 1,045 s each on 16 vCPUs (AMD EPYC, Intel Xeon).", "HSE06 single point, 4 runs (162 atoms): 644 to 1,051 s each on 16 vCPUs (Intel Xeon)."]}